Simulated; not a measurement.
{"material": "amorphous SiO₂/largely crystalline HfO₂ with an oxide layer of 75% Tc and 25% Ge", "family": "dipole layers between amorphous silica and largely crystalline hafnia", "design": {"dopant": "Ge", "codopant": "Tc", "share": 75}, "added_cations_1e14_per_cm2": {"Ge": 1.81, "Tc": 5.44}, "method": "Learned potentials made this structure. NEP89 quenched the two films, and PET-MAD relaxed them, and then, with every mass set to 25 u, melted the middle of the stack at 5000 K, held it at 3200 K for 4.5 ps, cooled it to 1400 K in 9 ps and then to 100 K, and relaxed it. r²SCAN at 500 eV (PAW, Γ point, dipole correction) then relaxed it for up to 12 steps, towards 0.12 eV/Å. Atoms tagged 0 stayed where the potentials put them, and those tagged 2 moved as one body. The undoped stacks' and crystalline oxides' values were calculated beforehand in the DFT code, with the same PAW files. A threshold shift is the vacuum step of a blank, which is the same stack with a layer of HfO₂, less this stack's. In trials with Tc alone, no chain of bonds joined the silica to the hafnia in 8 of 11 cells. The shift of such a cell is that of two separate faces with the oxide between them, and not of a bonded gate stack.", "check_against_measurements": "This method missed its check: for six elements, differences between mean shifts were 0.32 V off, where 0.25 was allowed and predicting no change gives 0.44. That supports a large change's direction, and not its size. The other quantities are unchecked. No measured shift was compared for Ge. No measured shift was compared for Tc.", "limits": "There is no silicon channel, gate metal or fixed charge, and the layer was put at the interface by hand. The potentials have no explicit long-range electrostatics. PET-MAD's energies favour large dipoles more than r²SCAN's do, so it probably exaggerates differences between layers. The slab's free faces can set its gap. The melt's height is fixed by an assumed volume for each oxide, which the added thickness mostly repeats.", "note": "This is one small glass. Its step scatters from glass to glass by 0.6 to 1.2 V, depending on the layer, so only the mean of many is a prediction. A state's shares are as the DFT code divides it among the atoms, and another division would give other shares.", "zero_of_the_shifts": "The blank only adds HfO₂ to HfO₂, which should shift nothing, yet its vacuum step lies 0.26 ± 0.05 V from that of the stack with no layer, for an unknown cause. So the zero of these shifts is unsure by about that much, and those from the blank were mostly more negative than the measured ones.", "r2SCAN": {"vacuum_step_hafnia_less_silica_eV": 0.33, "slab_gap_eV": 0.291, "highest_filled_state_shares": {"Si": 0.06, "O": 0.91, "Hf": 0.0, "Tc": 0.02, "Ge": 0.0}, "lowest_empty_state_shares": {"Si": 0.01, "O": 0.5, "Hf": 0.0, "Tc": 0.49, "Ge": 0.0}, "threshold_shift_V": -1.87, "largest_force_left_eV_per_angstrom": 0.067, "dopants": {"Ge": {"effective_coordination_number": 4.37, "oxygen_bond_angstrom": 1.8, "share_of_its_oxygens_on_Si": 0.0, "share_of_its_oxygens_on_Hf": 0.89}, "Tc": {"effective_coordination_number": 4.11, "oxygen_bond_angstrom": 1.74, "share_of_its_oxygens_on_Si": 0.3, "share_of_its_oxygens_on_Hf": 0.33}}, "Si_O_Si_bridges": 43, "oxygens_on_one_Si": 10, "O_O_bonds": 0}, "structure_from_the_learned_potentials": {"cell_angstrom": [10.5, 10.5, 32.0], "elements": "Si O Si O O O O Si Si Si O Si Si O O O O O Si O O O Si Si O O Si O O Si Si O Si O O O O O Si O O Si O O O O O Si Si O O O O Si Si O O O O O O Si Si O O O O Si O Si O O O Hf Hf O Hf Hf O Hf Hf O O O O O O O O O Hf Hf Hf O O O O O O O Hf Hf Hf Hf O O O O Hf O O O Hf O O Hf O O O O O Hf O O O O O Hf O O O O Hf O Hf Hf Hf Hf O O O O O Hf O O O O Tc O Ge Tc Tc O O O O O O Tc O O O O Ge O O O O O O O O Tc O O Tc", "tags": "111110010000110110011101010101100001001110000101001011000001110010111011222111211211211111222111121211121212111112122212112122121112111112111221111111111111111111111111111111111", "positions_angstrom": [[6.583, 5.599, 9.723], [7.066, 8.51, 15.135], [2.005, 3.482, 10.707], [4.838, 2.92, 12.703], [7.222, 1.046, 9.65], [4.228, 0.771, 6.098], [3.615, 0.023, 8.453], [0.732, 6.98, 10.021], [8.544, 1.323, 6.214], [1.654, 8.799, 6.718], [7.317, 7.693, 6.195], [6.32, 3.353, 6.25], [10.392, 4.779, 12.212], [6.97, 3.999, 9.74], [10.498, 6.438, 8.639], [8.564, 6.76, 13.382], [0.26, 5.946, 11.158], [3.289, 8.769, 6.549], [4.272, 9.977, 7.068], [7.232, 6.29, 11.044], [0.387, 7.745, 13.917], [6.491, 5.18, 13.298], [1.027, 1.058, 5.93], [6.479, 2.472, 9.296], [3.034, 5.487, 8.115], [5.079, 2.364, 10.091], [7.544, 6.204, 6.838], [0.249, 8.415, 10.51], [8.376, 9.32, 8.078], [4.389, 1.93, 11.449], [5.528, 10.124, 13.085], [3.107, 3.1, 7.224], [0.102, 6.146, 7.06], [7.594, 2.522, 5.666], [7.888, 10.376, 5.798], [7.537, 0.346, 16.038], [9.104, 5.886, 6.531], [1.35, 9.315, 8.26], [0.352, 9.977, 10.873], [9.517, 0.096, 10.207], [7.07, 2.666, 14.449], [2.081, 4.222, 7.76], [1.308, 1.248, 7.535], [0.946, 4.78, 6.752], [2.177, 1.953, 5.151], [0.768, 3.509, 11.748], [8.712, 1.345, 7.858], [7.809, 5.723, 12.429], [7.343, 9.203, 6.798], [6.665, 4.953, 6.258], [4.831, 0.459, 11.906], [1.139, 9.95, 5.671], [5.376, 8.508, 13.019], [3.416, 5.853, 9.668], [8.544, 0.18, 8.982], [5.803, 9.532, 7.19], [6.145, 2.661, 7.729], [0.892, 7.412, 6.41], [7.179, 6.339, 8.417], [2.47, 9.251, 13.702], [1.478, 3.562, 9.158], [7.878, 10.019, 14.725], [2.012, 0.276, 8.646], [4.918, 3.121, 5.413], [2.834, 2.194, 11.234], [10.025, 1.533, 5.569], [1.547, 0.358, 10.174], [9.854, 6.506, 14.434], [8.788, 4.466, 12.108], [3.613, 2.255, 5.924], [5.009, 6.022, 9.765], [7.098, 0.009, 13.349], [2.092, 9.651, 25.0], [9.098, 7.98, 26.13], [0.358, 5.543, 24.522], [4.363, 0.521, 19.805], [9.1, 2.647, 23.93], [0.641, 9.999, 18.116], [9.107, 4.554, 25.027], [8.049, 7.707, 18.994], [5.653, 7.554, 21.99], [7.348, 6.735, 26.258], [7.337, 7.949, 20.797], [7.457, 1.045, 23.683], [5.596, 1.588, 25.704], [0.855, 7.777, 18.088], [7.502, 0.664, 20.234], [9.104, 9.308, 18.172], [2.116, 1.18, 22.0], [5.761, 1.369, 17.927], [3.839, 0.252, 25.537], [7.34, 0.252, 25.549], [5.595, 7.988, 26.123], [3.905, 6.309, 22.635], [3.882, 3.731, 23.165], [4.69, 8.855, 16.572], [5.733, 1.587, 22.066], [3.85, 9.174, 26.84], [0.509, 8.825, 22.129], [9.098, 1.584, 25.72], [0.478, 5.371, 20.596], [7.606, 0.261, 18.021], [4.045, 0.355, 21.861], [3.858, 5.546, 24.52], [9.614, 7.021, 20.265], [2.097, 1.588, 25.702], [7.376, 6.43, 22.652], [2.087, 7.081, 24.323], [4.413, 9.125, 18.767], [3.898, 1.245, 23.77], [6.951, 3.568, 20.098], [1.025, 9.422, 15.912], [2.035, 2.519, 23.743], [5.608, 4.56, 25.017], [2.061, 6.27, 16.071], [0.337, 0.25, 25.547], [5.588, 7.08, 24.318], [3.848, 6.733, 26.261], [3.402, 9.112, 22.576], [0.344, 9.17, 26.849], [6.485, 9.02, 18.443], [8.607, 2.544, 20.028], [7.337, 9.173, 26.849], [4.723, 6.83, 14.856], [2.107, 4.558, 25.019], [0.348, 6.729, 26.267], [7.365, 3.622, 23.465], [7.363, 5.544, 24.52], [0.339, 3.595, 23.6], [5.908, 9.59, 22.27], [0.25, 0.371, 19.838], [5.597, 9.653, 24.988], [3.508, 4.765, 21.314], [0.201, 6.2, 22.523], [0.156, 0.329, 21.785], [9.025, 7.676, 22.151], [5.644, 2.624, 23.882], [2.094, 7.983, 26.129], [1.708, 4.024, 21.461], [4.531, 8.25, 20.445], [0.319, 1.099, 23.749], [9.101, 7.077, 24.322], [9.092, 9.647, 25.003], [2.124, 7.681, 22.355], [2.544, 9.723, 18.392], [1.539, 5.106, 18.589], [7.148, 6.039, 18.426], [0.156, 5.235, 13.734], [0.867, 9.444, 14.178], [1.331, 1.073, 14.404], [7.193, 0.289, 21.959], [5.274, 8.394, 15.013], [0.665, 2.18, 15.568], [0.556, 1.252, 17.074], [9.285, 1.932, 21.892], [9.656, 2.714, 15.064], [8.727, 9.754, 22.156], [0.395, 10.161, 12.442], [4.884, 3.98, 15.343], [4.5, 2.262, 18.78], [4.811, 10.253, 14.561], [3.58, 7.101, 18.171], [5.252, 5.679, 20.561], [3.113, 2.111, 17.888], [6.201, 4.9, 19.311], [1.698, 3.488, 15.746], [9.762, 4.094, 19.869], [2.277, 6.471, 20.726], [3.058, 4.718, 10.788], [9.578, 6.551, 15.953], [4.081, 3.004, 20.362], [5.087, 3.957, 18.23], [2.374, 7.063, 9.968], [2.002, 6.544, 17.717], [9.423, 9.842, 14.496], [8.678, 1.868, 18.21], [5.825, 3.664, 14.015]]}, "structure_after_r2SCAN": {"cell_angstrom": [10.5, 10.5, 32.0], "elements": "Si O Si O O O O Si Si Si O Si Si O O O O O Si O O O Si Si O O Si O O Si Si O Si O O O O O Si O O Si O O O O O Si Si O O O O Si Si O O O O O O Si Si O O O O Si O Si O O O Hf Hf O Hf Hf O Hf Hf O O O O O O O O O Hf Hf Hf O O O O O O O Hf Hf Hf Hf O O O O Hf O O O Hf O O Hf O O O O O Hf O O O O O Hf O O O O Hf O Hf Hf Hf Hf O O O O O Hf O O O O Tc O Ge Tc Tc O O O O O O Tc O O O O Ge O O O O O O O O Tc O O Tc", "tags": "111110010000110110011101010101100001001110000101001011000001110010111011222111211211211111222111121211121212111112122212112122121112111112111221111111111111111111111111111111111", "positions_angstrom": [[6.573, 5.608, 9.723], [7.08, 8.629, 15.133], [2.002, 3.521, 10.729], [4.962, 2.766, 12.747], [7.216, 1.049, 9.643], [4.228, 0.771, 6.098], [3.615, 0.023, 8.453], [0.726, 7.014, 10.015], [8.544, 1.323, 6.214], [1.654, 8.799, 6.718], [7.317, 7.693, 6.195], [6.32, 3.353, 6.25], [10.395, 4.846, 12.232], [6.945, 4.005, 9.747], [10.498, 6.438, 8.639], [8.502, 6.778, 13.415], [0.243, 5.989, 11.151], [3.289, 8.769, 6.549], [4.272, 9.977, 7.068], [7.224, 6.299, 11.042], [0.274, 7.87, 13.973], [6.438, 5.167, 13.246], [1.027, 1.058, 5.93], [6.468, 2.474, 9.3], [3.034, 5.487, 8.115], [5.068, 2.355, 10.1], [7.544, 6.204, 6.838], [0.253, 8.452, 10.501], [8.376, 9.32, 8.078], [4.371, 1.883, 11.442], [5.453, 10.129, 13.068], [3.107, 3.1, 7.224], [0.102, 6.146, 7.06], [7.594, 2.522, 5.666], [7.888, 10.376, 5.798], [7.484, 0.474, 16.057], [9.104, 5.886, 6.531], [1.35, 9.315, 8.26], [0.357, 10.012, 10.882], [9.532, 0.126, 10.188], [7.043, 2.829, 14.681], [2.081, 4.222, 7.76], [1.308, 1.248, 7.535], [0.946, 4.78, 6.752], [2.177, 1.953, 5.151], [0.776, 3.576, 11.776], [8.712, 1.345, 7.858], [7.802, 5.746, 12.431], [7.343, 9.203, 6.798], [6.665, 4.953, 6.258], [4.72, 0.372, 11.841], [1.139, 9.95, 5.671], [5.408, 8.51, 13.061], [3.411, 5.875, 9.663], [8.544, 0.18, 8.982], [5.803, 9.532, 7.19], [6.145, 2.661, 7.729], [0.892, 7.412, 6.41], [7.179, 6.339, 8.417], [2.364, 9.346, 13.773], [1.492, 3.572, 9.17], [7.804, 10.176, 14.735], [2.012, 0.276, 8.646], [4.918, 3.121, 5.413], [2.833, 2.244, 11.285], [10.025, 1.533, 5.569], [1.563, 0.381, 10.173], [9.815, 6.584, 14.468], [8.793, 4.5, 12.128], [3.613, 2.255, 5.924], [5.006, 6.043, 9.753], [6.974, 0.151, 13.37], [2.295, 9.881, 25.029], [9.301, 8.209, 26.159], [0.562, 5.773, 24.551], [4.511, 0.638, 19.848], [9.292, 2.87, 23.964], [0.686, 10.267, 18.213], [9.31, 4.783, 25.056], [8.203, 7.822, 19.041], [5.868, 7.786, 22.053], [7.551, 6.964, 26.287], [7.533, 8.152, 20.834], [7.644, 1.261, 23.716], [5.799, 1.817, 25.733], [0.891, 8.0, 18.033], [7.681, 0.783, 20.214], [9.229, 9.446, 18.257], [2.3, 1.379, 22.032], [5.835, 1.444, 17.938], [4.042, 0.482, 25.566], [7.543, 0.481, 25.578], [5.798, 8.218, 26.153], [4.109, 6.525, 22.645], [4.091, 3.956, 23.201], [4.804, 9.018, 16.622], [5.947, 1.807, 22.081], [4.053, 9.404, 26.869], [0.717, 9.021, 22.075], [9.301, 1.813, 25.749], [0.668, 5.512, 20.64], [7.678, 0.364, 18.075], [4.239, 0.598, 21.91], [4.061, 5.776, 24.549], [9.781, 7.141, 20.294], [2.3, 1.817, 25.731], [7.579, 6.648, 22.686], [2.29, 7.31, 24.352], [4.496, 9.248, 18.843], [4.095, 1.482, 23.802], [7.312, 3.519, 19.962], [0.89, 9.637, 15.96], [2.234, 2.765, 23.772], [5.812, 4.79, 25.046], [2.031, 6.453, 16.005], [0.54, 0.479, 25.576], [5.792, 7.31, 24.347], [4.051, 6.962, 26.29], [3.59, 9.314, 22.52], [0.547, 9.399, 26.878], [6.577, 9.086, 18.46], [9.032, 2.521, 19.942], [7.54, 9.402, 26.878], [4.753, 6.9, 15.022], [2.31, 4.787, 25.048], [0.552, 6.958, 26.296], [7.561, 3.85, 23.509], [7.566, 5.774, 24.549], [0.53, 3.821, 23.625], [6.096, 9.805, 22.279], [0.268, 0.771, 19.893], [5.8, 9.882, 25.017], [3.724, 4.956, 21.352], [0.416, 6.412, 22.546], [0.359, 0.528, 21.868], [9.231, 7.879, 22.172], [5.849, 2.85, 23.921], [2.297, 8.213, 26.158], [1.932, 4.187, 21.509], [4.734, 8.278, 20.439], [0.515, 1.33, 23.778], [9.304, 7.306, 24.351], [9.295, 9.877, 25.032], [2.329, 7.859, 22.353], [2.543, 9.837, 18.6], [1.557, 5.332, 18.56], [7.383, 6.111, 18.48], [0.144, 5.343, 13.737], [0.765, 9.571, 14.228], [1.179, 1.187, 14.364], [7.396, 0.517, 21.978], [5.291, 8.477, 15.064], [0.82, 2.374, 15.588], [0.927, 1.499, 17.103], [9.431, 2.086, 21.937], [9.781, 2.994, 15.34], [8.919, 9.949, 22.207], [0.363, 10.224, 12.434], [4.756, 4.089, 15.256], [4.654, 2.414, 18.826], [4.695, 10.256, 14.527], [3.576, 7.309, 18.11], [5.534, 5.64, 20.611], [3.252, 2.312, 17.95], [6.527, 4.916, 19.373], [1.96, 3.603, 15.523], [10.029, 4.175, 19.884], [2.468, 6.608, 20.734], [3.062, 4.75, 10.789], [9.522, 6.607, 15.979], [4.232, 3.105, 20.413], [5.322, 4.048, 18.28], [2.368, 7.086, 9.948], [2.003, 6.747, 17.652], [9.336, 10.008, 14.424], [8.977, 1.801, 18.104], [5.797, 3.696, 14.034]]}, "run_times": ["melt and quench of 2 cells with the learned potential PET-MAD, 64 runs (177 atoms): 2,318 to 9,558 s each on 4 vCPUs (AMD EPYC, Intel Xeon).", "r²SCAN relaxation, 124 runs (177 atoms): 171 to 2,116 s each on 16 vCPUs (AMD EPYC, Intel Xeon).", "HSE06 single point, 3 runs (177 atoms): 938 to 993 s each on 16 vCPUs (AMD EPYC)."]}